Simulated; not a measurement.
{"formula": "WAl4", "space_group": "Cm", "property": "Bader charges", "method": {"name": "r²SCAN, with Bader's analysis of an all-electron density by linearised augmented plane waves (LAPW), on the structure that was relaxed by PAW", "program": "The DFT code, after a first analysis in the DFT code", "known_error": "LAPW is used since a transition metal here has several Al neighbours, and the boundary between them is sensitive to the density near Al. We give no figure for LAPW's own error, and these values are for one functional, one volume and one k-mesh, and for its default basis."}, "notes": ["Sites are numbered by element in the order of the structure's list, and are given only where an element's atoms differ by 0.05 e or more.", "A Bader charge is not an oxidation state: in a salt it's usually smaller, and in an alloy it also counts how the atoms share the space.", "Our own script averages the atoms' charges, and gives any maximum of the density on a bond between two like atoms of a non-metal or metalloid to those atoms.", "Electrons between the atoms, as in an electride, count as an atom's unless the density has a maximum there.", "The values leave out spin–orbit coupling."], "structure": {"cell": {"a": 5.242, "b": 17.69, "c": 5.201, "beta": 99.76}, "sites": [["W", "2a", 0, 0, 0], ["W", "4b", 0.1609, 0.3634, 0.6635], ["Al", "2a", 0.4861, 0, 0.8404], ["Al", "2a", 0.8431, 0, 0.4791], ["Al", "4b", 0.1749, 0.1181, 0.7761], ["Al", "4b", 0.2984, 0.234, 0.4131], ["Al", "4b", 0.3167, 0.3753, 0.1874], ["Al", "4b", 0.336, 0.0769, 0.3028], ["Al", "4b", 0.4674, 0.2497, 0.9214]], "relaxed_in": "r²SCAN", "starting_structure": "a calculated one from the Materials Project"}, "values": {"mean_charges_e": {"W": -4.81, "Al": 1.2}, "charges_of_unlike_sites_e": {"W1": -5.11, "W2": -4.66, "Al1": 1.48, "Al2": 1.45, "Al3": 1.37, "Al4": 0.76, "Al5": 1.33, "Al6": 1.5, "Al7": 0.79}, "mean_basin_volumes_Å3": {"W": 38.7, "Al": 10.1}}, "ground_state": {"method": "r²SCAN", "program": "dft", "energy_above_hull_meV_per_atom": 34, "magnetic_order": "none"}, "notes_on_the_results": {"notes": ["No other run in this record confirms LAPW's figures."]}, "run_times": {"this_property": ["r²SCAN single point with Bader charges (15 atoms, 400 k-points): 47 s on 16 vCPUs (AMD EPYC).", "r²SCAN all-electron LAPW single point with Bader charges (15 atoms, 400 k-points): 2.0 min on 16 vCPUs (Intel Xeon).", "Together these used 45 vCPU-minutes."]}}